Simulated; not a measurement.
{"formula": "Ca4TiN4", "space_group": "P-1", "property": "point defect", "of": {"defect": "O on N's site", "site": ["N", "2i", 0.1186, 0.1674, 0.5718]}, "method": {"name": "HSE06 supercell at one k-point, with the atoms held where r²SCAN left them after a search in PBEsol, and corrected for its size", "program": "VASP 6.6.1, with our DFT code for the band gap and the permittivities, and pydefect 0.10.1 for the correction", "known_error": "Twenty donors' levels were 0.13 eV from measured ones on average, but the eight deeper than 0.1 eV were 0.3 off and the worst 1.2."}, "notes": ["Only the nearest neighbours are listed, so longer bonds may be left out.", "The remaining notes are on the crystal's structure and ground state.", "The gap in r²SCAN is typically 20 to 30% too narrow, by our tests."], "caution": "Some of these results are doubtful; see the notes after them.", "values": {"host_band_gap_eV": 2.48, "stable_charges": [1, 0], "transition_levels": [{"charges": "+1/0", "above_valence_band_eV": 2.28, "below_conduction_band_eV": 0.2}]}, "structure": {"cell": {"a": 5.972, "b": 6.009, "c": 8.957, "alpha": 71.69, "beta": 79.55, "gamma": 67.97}, "sites": [["Ca", "2i", 0.2287, 0.4204, 0.3231], ["Ca", "2i", 0.2358, 0.9543, 0.1063], ["Ca", "2i", 0.2611, 0.7703, 0.5189], ["Ca", "2i", 0.2706, 0.5191, 0.9274], ["Ti", "2i", 0.284, 0.1523, 0.7435], ["N", "2i", 0.0294, 0.2916, 0.8898], ["N", "2i", 0.1186, 0.1674, 0.5718], ["N", "2i", 0.482, 0.3649, 0.696], ["N", "2i", 0.487, 0.824, 0.8639]], "relaxed_in": "r²SCAN", "starting_structure": "a measured one from the Crystallography Open Database"}, "ground_state": {"method": "r²SCAN", "program": "our DFT code", "energy_above_hull_meV_per_atom": 0, "magnetic_order": "none"}, "notes_on_the_results": {"notes": ["Charges from +1 to −1 were calculated, in a supercell of 54 atoms whose images lie 9.8 Å apart. There, at one mean-value k-point, away from Γ, VASP relaxed twelve defect structures with PBEsol, and then, with r²SCAN, the best at each charge that the defect held. A relaxation stops, often at its first step in the second functional, once it is predicted to gain under 4 meV more in the first or 8 meV in the second, and that gain is counted. One that runs out of steps may have up to 50 meV left. The size correction (after Kumagai and Oba) uses a static permittivity of 14.0 to 18.1 by axis. Of three sites it is on the one that is lowest at a charge of +1, by 0.04 and 0.07 eV in PBEsol. Its other charges were started only there, and on another site its levels may differ. Of the four sites that N has, only three were calculated.", "VASP then ran HSE06 on two of the defect's structures and on the perfect cell, with the atoms held. Those are the states that were stable in r²SCAN or might become so, and the hybrid hasn't tested any other charge. The valence-band top is the perfect cell's highest level, moved by r²SCAN's step from its k-point to the true top, and the gap of 2.5 eV is HSE06's by our DFT code.", "As the Fermi level rises through the gap, the defect's charge goes from +1 to 0. (+1/0) lies 2.28 eV above the valence-band top and 0.20 eV below the conduction-band bottom. No negative state was found to be stable in the gap.", "Counting from the valence-band top, the study from r²SCAN's energies, in the same gap, has (+1/0) at 2.24 eV.", "At a charge of +1, it has 1 Ti at 1.97 Å and 3 Ca at 2.34 to 2.40 Å, where N had 1 Ti at 1.94 Å and 3 Ca at 2.40 Å. At a charge of 0, with one unpaired electron and 59% of the atoms' spin on four Ca, it has 1 Ti at 1.96 Å and 3 Ca at 2.27 to 2.42 Å, where N had 1 Ti at 1.94 Å and 3 Ca at 2.40 Å, and lies 0.3 Å off the site.", "At a charge of −1 the extra electrons spread widely from each of the search's usual starting structures that settled in PBEsol, whose conduction band lies too low. So three distorted starting structures were relaxed again at a k-point where that band lies 0.13 eV higher. The lowest structure that kept those electrons localised was relaxed in r²SCAN at the usual k-point, and kept them there too.", "HSE06 often makes so wide a gap too narrow, by a few tenths of an eV or, in the widest, by over 2 eV, so levels may lie further from one edge or both than is given, and one just inside the true gap may be missed."]}, "run_times": {"this_property": ["Our DFT code, r²SCAN single point (18 atoms, 32 k-points): 10 s on 4 vCPUs (AMD EPYC).", "Our DFT code, HSE06 single point (18 atoms, 32 k-points): 2.0 min on 16 vCPUs (AMD EPYC).", "Our DFT code, r²SCAN single point with band energies (18 atoms, 75 k-points, bands at 4 k-points): 7 s on 16 vCPUs (AMD EPYC).", "Our DFT code, r²SCAN DFPT Γ-point phonons, permittivity and Born charges with their ground state (18 atoms, 60 k-points, further k-points of its own for the field's response): 84 s on 16 vCPUs (AMD EPYC).", "pydefect, finite-size charge corrections, 13 runs: 2 s each on 4 vCPUs, summing to 26 s.", "Its runs, timed or not, include those on the perfect crystal, and the semilocal search for the defect's structures."]}}